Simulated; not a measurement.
{"material": "amorphous SiO₂/largely crystalline HfO₂ with an oxide layer of 50% C and 50% Gd", "family": "dipole layers between amorphous silica and largely crystalline hafnia", "design": {"dopant": "Gd", "codopant": "C", "share": 50}, "added_cations_1e14_per_cm2": {"C": 3.63, "Gd": 3.63}, "method": "Learned potentials made this structure. NEP89 quenched the two films, and PET-MAD relaxed them, and then, with every mass set to 25 u, melted the middle of the stack at 5000 K, held it at 3200 K for 4.5 ps, cooled it to 1400 K in 9 ps and then to 100 K, and relaxed it. r²SCAN in VASP at 420 eV (PAW, Γ point, dipole correction) then relaxed it for up to 12 steps, towards 0.12 eV/Å. Atoms tagged 0 stayed where the potentials put them, and those tagged 2 moved as one body. A threshold shift is the vacuum step of a blank, which is the same stack with a layer of HfO₂, less this stack's. The learned potential is poor for open 4f shells, so it melted Y in place of Gd, and only the DFT relaxation tells the two apart. There Gd is trivalent, with its 4f electrons held in the core, so their levels are left out of the gap. In trials with C alone, no chain of bonds joined the silica to the hafnia in 12 of 16 cells. The shift of such a cell is that of two separate faces with the oxide between them, and not of a bonded gate stack. About half of the carbon was free CO₂. Our DFT code has no PAW file of Eu, Gd or Yb with 4f in the core, so VASP calculated these cells. The undoped ones are our DFT code's.", "check_against_measurements": "This method missed its check: for six elements, differences between mean shifts were 0.32 V off, where 0.25 was allowed and predicting no change gives 0.44. That supports a large change's direction, and not its size. The other quantities are unchecked. No measured shift was compared for C. Measured with Gd alone, in other stacks: about −0.35 V from a cap of unknown dose, though +0.11 V without the gate's silicon overlayer (Caraveo-Frescas et al., Applied Physics Letters, 2012).", "limits": "There is no silicon channel, gate metal or fixed charge, and the layer was put at the interface by hand. The potentials have no explicit long-range electrostatics. PET-MAD's energies favour large dipoles more than r²SCAN's do, so it probably exaggerates differences between layers. The slab's free faces can set its gap. The melt's height is fixed by an assumed volume for each oxide, which the added thickness mostly repeats.", "note": "This is one small glass. Its step scatters from glass to glass by 0.6 to 1.2 V, depending on the layer, so only the mean of many is a prediction. A state's shares are of its weight inside VASP's PAW spheres, and another division would give other shares.", "zero_of_the_shifts": "The blank only adds HfO₂ to HfO₂, which should shift nothing, yet its vacuum step lies 0.26 ± 0.05 V from that of the stack with no layer, for an unknown cause. So the zero of these shifts is unsure by about that much, and those from the blank were mostly more negative than the measured ones.", "threshold_shift_of_all_cells_V": {"mean": -0.53, "standard_error": 0.09, "cells": 125, "mean_from_the_stack_with_no_layer": -0.276}, "r2SCAN": {"vacuum_step_hafnia_less_silica_eV": -0.992, "slab_gap_eV": 4.08, "highest_filled_state_shares": {"Si": 0.0, "O": 0.96, "Hf": 0.03, "Gd": 0.01, "C": 0.0}, "lowest_empty_state_shares": {"Si": 0.0, "O": 0.15, "Hf": 0.85, "Gd": 0.0, "C": 0.0}, "threshold_shift_V": -0.534, "largest_force_left_eV_per_angstrom": 0.155, "dopants": {"C": {"effective_coordination_number": 2.81, "oxygen_bond_angstrom": 1.282, "share_of_its_oxygens_on_Si": 0.17, "share_of_its_oxygens_on_Hf": 0.5}, "Gd": {"effective_coordination_number": 5.06, "oxygen_bond_angstrom": 2.294, "share_of_its_oxygens_on_Si": 0.33, "share_of_its_oxygens_on_Hf": 0.56}}, "Si_O_Si_bridges": 43, "oxygens_on_one_Si": 10, "O_O_bonds": 0}, "structure_from_the_learned_potentials": {"cell_angstrom": [10.5, 10.5, 30.0], "elements": "Si Si O O Si O Si O Si Si O O O O O O Si O O Si O O Si O O O O O Si O O O O Si O O Si Si O O Si O Si Si O O Si Si O O O O O O Si O O O O O O O Si O O Si O Si Si O O Si O O O Hf Hf O Hf Hf O Hf Hf O O O O O O Hf O O O O O O O O O Hf Hf O O O Hf Hf O O O Hf O O O O Hf O Hf O O Hf Hf O Hf Hf Hf Hf O O O O O Hf O Hf O O O O O Hf O O O Hf O Gd O O C O C Gd O O C O O O O O C O O Gd O Gd", "tags": "1010111100011110001000011011000000011001111000111010100111000110000100011122122211121221221112212221211211121222212111221211212111222211212111221111111111111111111111", "positions_angstrom": [[1.598, 5.18, 13.219], [3.743, 7.962, 6.266], [9.056, 0.092, 12.674], [6.683, 7.696, 8.161], [9.876, 5.07, 10.927], [1.343, 7.98, 9.494], [6.349, 2.249, 13.072], [2.687, 5.6, 9.297], [7.82, 4.75, 7.319], [2.595, 2.684, 7.595], [5.491, 1.182, 6.432], [3.576, 0.687, 14.754], [5.856, 5.405, 12.569], [3.746, 8.573, 10.608], [8.342, 0.431, 10.121], [7.615, 5.301, 8.837], [2.109, 6.927, 8.575], [10.08, 1.79, 8.431], [6.457, 6.79, 10.572], [6.416, 6.373, 9.045], [4.412, 10.348, 8.394], [3.906, 3.559, 7.914], [4.159, 0.345, 6.858], [3.092, 4.9, 16.394], [6.036, 0.758, 13.788], [9.396, 4.462, 7.155], [4.95, 3.079, 12.963], [5.86, 10.164, 10.589], [6.806, 7.455, 6.549], [1.114, 6.364, 7.443], [6.284, 1.548, 8.929], [2.072, 2.208, 9.031], [2.573, 7.153, 5.414], [4.028, 4.717, 9.035], [5.128, 5.672, 8.382], [10.316, 3.683, 10.126], [10.226, 7.915, 9.611], [6.64, 1.864, 7.363], [7.368, 5.939, 6.293], [3.157, 5.049, 12.715], [5.124, 0.487, 15.189], [0.586, 5.153, 11.972], [9.551, 0.035, 11.128], [9.496, 8.738, 6.621], [3.752, 9.564, 5.966], [1.523, 3.654, 6.922], [4.409, 9.96, 9.94], [0.495, 2.26, 9.659], [4.49, 4.237, 10.539], [0.493, 5.216, 5.226], [8.398, 5.161, 11.644], [6.892, 3.44, 7.086], [3.2, 0.148, 10.885], [9.544, 8.254, 8.182], [1.056, 6.641, 5.851], [9.892, 6.39, 9.986], [9.886, 9.005, 10.74], [0.252, 1.15, 10.858], [3.296, 7.754, 7.83], [2.926, 1.389, 6.705], [8.011, 1.134, 6.966], [5.633, 1.314, 16.442], [4.581, 4.471, 12.179], [10.473, 7.84, 5.668], [5.292, 7.533, 5.933], [9.605, 1.288, 6.937], [10.063, 10.273, 6.556], [6.84, 0.936, 10.3], [0.107, 3.94, 6.218], [7.954, 8.522, 6.079], [10.096, 2.412, 5.829], [7.138, 6.217, 11.953], [5.065, 3.927, 16.677], [3.305, 9.803, 17.229], [2.018, 4.036, 22.957], [8.737, 0.535, 24.339], [2.134, 0.53, 16.042], [4.736, 7.541, 22.764], [3.491, 0.538, 24.349], [6.152, 2.287, 23.238], [0.856, 8.459, 20.244], [2.35, 9.469, 19.055], [1.885, 2.228, 18.918], [9.988, 4.04, 22.753], [8.644, 0.082, 15.47], [9.987, 0.538, 22.757], [4.787, 2.291, 24.715], [6.048, 9.253, 21.15], [4.736, 0.541, 22.761], [0.904, 5.788, 23.239], [1.834, 2.625, 20.923], [6.049, 8.076, 18.135], [5.126, 2.357, 20.96], [9.986, 7.539, 22.754], [2.017, 7.539, 22.959], [0.411, 3.358, 18.1], [10.035, 2.29, 24.713], [7.595, 9.288, 24.763], [7.594, 5.783, 24.768], [1.06, 7.268, 15.784], [6.152, 9.288, 23.241], [6.09, 0.395, 19.184], [2.64, 2.278, 16.978], [2.344, 2.288, 24.774], [9.823, 9.951, 16.928], [4.462, 8.209, 16.833], [2.586, 5.706, 21.097], [2.345, 9.288, 24.773], [0.775, 8.094, 18.093], [3.489, 7.538, 24.35], [7.266, 0.537, 22.947], [4.737, 4.045, 22.763], [2.017, 0.538, 22.96], [0.353, 5.477, 16.576], [0.904, 2.287, 23.242], [2.958, 7.454, 15.906], [7.156, 9.055, 19.423], [3.477, 7.772, 18.876], [10.036, 9.284, 24.713], [8.74, 7.534, 24.34], [1.383, 3.72, 16.181], [7.593, 2.285, 24.762], [4.76, 0.359, 20.691], [3.752, 7.253, 20.836], [0.903, 9.287, 23.242], [6.415, 6.029, 18.834], [7.267, 4.038, 22.948], [3.294, 9.298, 20.92], [7.291, 4.233, 18.695], [4.861, 6.046, 17.196], [7.263, 7.535, 22.955], [3.489, 4.037, 24.35], [10.035, 5.785, 24.71], [8.74, 4.035, 24.338], [7.743, 7.109, 19.75], [5.237, 5.901, 20.489], [4.786, 5.788, 24.725], [7.272, 7.6, 15.58], [2.343, 5.788, 24.77], [3.459, 3.85, 21.024], [8.746, 9.743, 18.52], [3.544, 3.508, 19.092], [4.788, 9.29, 24.719], [6.149, 5.785, 23.246], [3.274, 0.775, 19.373], [9.385, 1.678, 14.155], [9.368, 7.899, 16.216], [2.158, 9.085, 12.211], [8.217, 7.245, 16.301], [0.02, 6.517, 19.527], [2.913, 9.396, 11.355], [5.568, 2.449, 18.258], [0.963, 0.386, 18.09], [8.097, 6.272, 17.122], [4.32, 4.92, 16.739], [0.495, 1.779, 15.627], [5.424, 9.362, 15.355], [7.628, 2.818, 13.842], [6.759, 1.954, 11.524], [0.894, 9.386, 15.708], [0.496, 7.646, 19.31], [7.555, 7.494, 12.813], [1.238, 3.917, 14.192], [7.408, 9.233, 14.009], [1.237, 6.544, 14.003], [9.484, 4.984, 18.341]]}, "structure_after_r2SCAN": {"cell_angstrom": [10.5, 10.5, 30.0], "elements": "Si Si O O Si O Si O Si Si O O O O O O Si O O Si O O Si O O O O O Si O O O O Si O O Si Si O O Si O Si Si O O Si Si O O O O O O Si O O O O O O O Si O O Si O Si Si O O Si O O O Hf Hf O Hf Hf O Hf Hf O O O O O O Hf O O O O O O O O O Hf Hf O O O Hf Hf O O O Hf O O O O Hf O Hf O O Hf Hf O Hf Hf Hf Hf O O O O O Hf O Hf O O O O O Hf O O O Hf O Gd O O C O C Gd O O C O O O O O C O O Gd O Gd", "tags": "1010111100011110001000011011000000011001111000111010100111000110000100011122122211121221221112212221211211121222212111221211212111222211212111221111111111111111111111", "positions_angstrom": [[1.601, 4.988, 13.28], [3.743, 7.962, 6.266], [9.16, 0.124, 12.628], [6.683, 7.696, 8.161], [9.873, 5.037, 10.955], [1.346, 7.99, 9.478], [6.557, 2.223, 13.016], [2.689, 5.6, 9.297], [7.82, 4.75, 7.319], [2.595, 2.684, 7.595], [5.491, 1.182, 6.432], [3.8, 0.594, 14.631], [5.817, 5.387, 12.548], [3.757, 8.599, 10.604], [8.379, 0.359, 10.059], [7.615, 5.301, 8.837], [2.109, 6.927, 8.575], [10.08, 1.79, 8.431], [6.452, 6.776, 10.571], [6.416, 6.373, 9.045], [4.412, 10.348, 8.394], [3.906, 3.559, 7.914], [4.159, 0.345, 6.858], [3.354, 4.842, 16.248], [6.255, 0.702, 13.651], [9.396, 4.462, 7.155], [5.124, 3.001, 12.925], [5.873, 10.204, 10.608], [6.806, 7.455, 6.549], [1.114, 6.364, 7.443], [6.284, 1.548, 8.929], [2.072, 2.208, 9.031], [2.573, 7.153, 5.414], [4.028, 4.717, 9.035], [5.128, 5.672, 8.382], [10.342, 3.681, 10.12], [10.233, 7.897, 9.609], [6.64, 1.864, 7.363], [7.368, 5.939, 6.293], [3.136, 4.769, 12.736], [5.357, 0.395, 15.034], [0.511, 5.047, 12.094], [9.6, 0.023, 11.078], [9.496, 8.738, 6.621], [3.752, 9.564, 5.966], [1.523, 3.654, 6.922], [4.426, 9.992, 9.95], [0.51, 2.264, 9.645], [4.487, 4.188, 10.524], [0.493, 5.216, 5.226], [8.36, 5.082, 11.587], [6.892, 3.44, 7.086], [3.195, 0.184, 10.868], [9.544, 8.254, 8.182], [1.056, 6.641, 5.851], [9.94, 6.375, 10.038], [9.913, 8.98, 10.747], [0.29, 1.144, 10.828], [3.296, 7.754, 7.83], [2.926, 1.389, 6.705], [8.011, 1.134, 6.966], [5.884, 1.213, 16.278], [4.609, 4.362, 12.171], [10.473, 7.84, 5.668], [5.292, 7.533, 5.933], [9.605, 1.288, 6.937], [10.063, 10.273, 6.556], [6.9, 0.928, 10.27], [0.107, 3.94, 6.218], [7.954, 8.522, 6.079], [10.096, 2.412, 5.829], [7.128, 6.159, 11.938], [5.349, 3.848, 16.404], [3.74, 9.735, 17.132], [2.811, 4.051, 22.803], [9.531, 0.55, 24.185], [2.514, 0.466, 16.07], [5.529, 7.555, 22.61], [4.284, 0.552, 24.194], [6.945, 2.301, 23.084], [1.535, 8.385, 20.209], [2.893, 9.482, 18.98], [2.347, 2.202, 18.932], [10.782, 4.054, 22.599], [8.932, 0.109, 15.336], [10.781, 0.552, 22.603], [5.58, 2.305, 24.561], [6.75, 9.314, 21.019], [5.53, 0.555, 22.607], [1.698, 5.802, 23.085], [2.439, 2.608, 20.895], [6.458, 8.02, 17.983], [5.61, 2.376, 20.695], [10.779, 7.553, 22.6], [2.81, 7.554, 22.804], [0.815, 3.313, 18.153], [10.828, 2.304, 24.559], [8.388, 9.303, 24.608], [8.388, 5.798, 24.614], [1.376, 7.22, 15.849], [6.945, 9.302, 23.087], [6.578, 0.316, 18.989], [2.958, 2.256, 16.904], [3.138, 2.302, 24.62], [10.207, 10.144, 16.746], [4.837, 8.103, 16.707], [3.01, 5.724, 21.055], [3.139, 9.302, 24.619], [1.342, 7.982, 18.067], [4.283, 7.552, 24.196], [8.06, 0.552, 22.793], [5.53, 4.059, 22.609], [2.81, 0.552, 22.806], [0.699, 5.434, 16.66], [1.697, 2.301, 23.088], [3.274, 7.429, 15.831], [7.635, 8.988, 19.231], [3.978, 7.737, 18.828], [10.829, 9.298, 24.559], [9.534, 7.548, 24.186], [1.635, 3.654, 16.25], [8.387, 2.299, 24.608], [5.351, 0.362, 20.556], [4.196, 7.26, 20.786], [1.696, 9.301, 23.088], [6.73, 5.978, 18.664], [8.06, 4.052, 22.794], [3.919, 9.327, 20.818], [7.578, 4.198, 18.543], [5.17, 5.954, 17.04], [8.057, 7.55, 22.801], [4.283, 4.052, 24.195], [10.829, 5.799, 24.556], [9.533, 4.049, 24.184], [8.102, 6.978, 19.614], [5.523, 5.76, 20.294], [5.58, 5.802, 24.571], [7.626, 7.612, 15.544], [3.137, 5.802, 24.615], [4.098, 3.931, 20.876], [9.232, 9.676, 18.359], [3.931, 3.555, 18.958], [5.582, 9.304, 24.565], [6.943, 5.799, 23.092], [3.84, 0.803, 19.24], [9.719, 1.766, 14.057], [9.749, 7.913, 16.118], [2.113, 9.112, 12.172], [8.608, 7.242, 16.225], [0.462, 6.523, 19.555], [2.898, 9.423, 11.332], [5.878, 2.396, 18.082], [1.477, 0.34, 18.151], [8.505, 6.248, 17.032], [4.609, 4.841, 16.545], [0.663, 1.537, 15.833], [5.684, 9.279, 15.196], [7.837, 2.777, 13.801], [6.95, 1.996, 11.45], [1.258, 9.356, 15.735], [1.059, 7.586, 19.29], [7.643, 7.398, 12.788], [1.179, 3.699, 14.25], [7.682, 9.215, 13.929], [1.419, 6.352, 14.108], [9.824, 4.999, 18.42]]}, "run_times": ["melt and quench of 2 cells with the learned potential PET-MAD, 64 runs (166 atoms): 3,452 to 7,091 s each on 4 vCPUs (AMD EPYC).", "r²SCAN relaxation in VASP, 126 runs (166 atoms): 1,033 to 8,499 s each on 16 vCPUs (AMD EPYC, Intel Xeon).", "HSE06 single point in VASP, 4 runs (166 atoms): 1,476 to 3,916 s each on 16 vCPUs (AMD EPYC)."]}